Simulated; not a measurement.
{"formula": "Rb2ZnO2", "space_group": "Ibam", "property": "refractive index and optical absorption", "method": {"name": "r²SCAN by independent particles, moved to HSE06's gap, without excitons, local fields, phonons or spin–orbit coupling", "program": "dft", "known_error": "In our tests on 54 crystals with direct gaps over 1.2 eV, it missed the refractive index measured below the gap by 3% on average, while Abbe numbers were about a quarter too high, and absorption near the edge was often only half the measured."}, "notes": ["The onsets share the error of HSE06's gap. In our tests on 31 oxides and halides of Zn, Cd, Ga, In, Ge, Sn or Sb, HSE06's gap was nearly always narrower than the measured one, by 0.55 eV on average.", "The remaining notes are on the crystal's structure and ground state.", "The gap in r²SCAN is typically 20 to 30% too narrow, by our tests."], "structure": {"cell": {"a": 6.245, "b": 11.028, "c": 5.468}, "sites": [["Rb", "8j", 0.1491, 0.347, 0], ["Zn", "4a", 0, 0, 0.25], ["O", "8j", 0.1726, 0.0917, 0]], "relaxed_in": "r²SCAN", "starting_structure": "a calculated one from the Alexandria database"}, "values": {"refractive_index_at_long_wavelengths": 1.77, "electronic_permittivity": 3.13, "refractive_index_at_589_nm": 1.81, "refractive_index_at_589_nm_by_polarisation": {"along a": 1.8, "along b": 1.78, "along c": 1.84}, "birefringence_at_long_wavelengths": 0.051, "birefringence_at_589_nm": 0.055, "abbe_number": 26, "onset_of_direct_absorption_at_1_per_μm_eV": 3.67, "onset_above_band_gap_eV": 0.09, "onset_of_direct_absorption_at_10_per_μm_eV": 4.84, "direct_absorption_at_589_nm_per_μm": 0, "efficiency_of_an_ideal_solar_cell_0.5_μm_thick_by_direct_absorption_percent": 0.7}, "ground_state": {"method": "r²SCAN", "program": "dft", "energy_above_hull_meV_per_atom": 8, "magnetic_order": "none"}, "notes_on_the_results": {"notes": ["Every transition is moved up by 0.97 eV, which makes the least direct gap 3.58 eV, as in HSE06. That is also its band gap, to within 0.02 eV.", "The transition across r²SCAN's least direct gap, at Γ, is allowed: its Kane energy 2|p|²/m is 1.05 eV, as a mean over polarisations (0.00 along a, 3.1 along b and 0.00 along c).", "Some polarisation reaches 1 per μm at 3.59 eV, and at 3.89 eV all of them do, a spread of 0.30 eV. By axis, it is first reached at 3.78 eV along a, 3.59 eV along b and 3.89 eV along c.", "Up to 11 eV, the mean ε₂, smoothed by 0.1 eV, has peaks of 2.8 at 7.1 eV and 2.2 at 8.4 eV.", "The remaining notes are on the crystal's structure and ground state.", "The crystal lies 8 meV per atom above another structure of this formula, a measured one (COD 1528175) in space group P2_1/c."]}, "run_times": {"this_property": ["HSE06 single point with band energies (10 atoms, 48 k-points, bands at 4 k-points): 13 s on 16 vCPUs (Intel Xeon).", "r²SCAN single point with independent-particle optics (10 atoms, 96 k-points, 48-point k-mesh for the optics, 80 bands, k·p interpolation between the k-points): 39 s on 4 vCPUs (Intel Xeon).", "r²SCAN single point with independent-particle optics (10 atoms, 96 k-points, 1 k-point for the optics, 19 empty bands): 20 s on 4 vCPUs (Intel Xeon).", "Together these used 7.4 vCPU-minutes."]}}